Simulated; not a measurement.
{"property": "energy of a planar fault", "host": "Ir", "host_structure": "fcc", "fault": "extrinsic stacking fault on (1 1 1)", "series": ["The extrinsic stacking fault on (1 1 1) in fcc crystals", "Planar faults in fcc Ir"], "definition": "The energy is the excess over the perfect crystal, for each unit of the fault's area.", "method": "r²SCAN, with plane waves and PAW, in a periodic cell of 13 atoms with no vacuum, and one fault in its 29 Å. The stacking defines the structure, so none was searched for. The atoms and the cell relaxed along the normal, keeping the threefold symmetry. The plane waves faded out smoothly about a cutoff of 570 eV, with Gaussian smearing of 0.2 eV, and energies are taken to zero width. It was relaxed on 22×22×2 k-points, and its energy is on 41×41×4. The DFT code's search for lower electronic states ran on each final structure, and included magnetic ones. PBEsol, RPBE and LDA repeated it as single points on r²SCAN's structures, at 330, 330 and 330 eV. The structures were scaled by 0.996 for PBEsol, 1.011 for RPBE and 0.991 for LDA, which brings the pure host to that functional's own volume. There is no spin–orbit coupling, and no vibration or temperature. Neighbours are listed out to 3.32 Å, or to 1.22 times the nearest one's distance if that is more.", "known_errors": "Against measured intrinsic faults in eight fcc metals, three of them from compilations, the median error was 7% (11 mJ/m²) in r²SCAN, 9% in PBEsol and 21% in RPBE. Other stackings weren't checked, nor any hcp metal but Co. Cells half as long again moved 14 faults' energies by 1.2 mJ/m² (0.5%) on average, and at most by 9 (2.5%). A metal's expansion is an estimate, corrected by the finer mesh's stress and a guessed stiffness, and can differ by 0.05 Å from its relaxed structure's.", "fault_energy_mJ_per_m2": {"r2SCAN": 408, "PBEsol": 364, "RPBE": 336, "LDA": 375}, "agreement": "The methods agree on the sign. They span 72, or 19% of their mean size.", "at_the_fault_r2SCAN": {"energy_for_each_cell_of_the_plane_meV": 163.0, "area_of_that_cell_ang2": 6.4, "on_the_coarser_mesh_mJ_per_m2": 395, "expansion_along_the_normal_ang": 0.01, "before_relaxing_mJ_per_m2": 414, "layers_by_cubic_or_hexagonal_stacking": "ccccchchccccc", "nearest_inequivalent_atoms": [{"element": "Ir", "height_ang": -4.45, "stacking": "cubic", "neighbours_ang": "3 Ir at 2.710, 6 Ir at 2.719, 3 Ir at 2.730", "bader_charge_e": 0.01}, {"element": "Ir", "height_ang": -2.22, "stacking": "hexagonal", "neighbours_ang": "9 Ir at 2.718, 3 Ir at 2.730", "bader_charge_e": -0.02}, {"element": "Ir", "height_ang": 0.0, "stacking": "cubic", "neighbours_ang": "12 Ir at 2.718", "bader_charge_e": 0.02}]}, "perfect_crystal_r2SCAN": {"space_group": "Fm-3m (225)", "unstrained_cell_to_which_the_indices_refer": {"a_ang": 3.845, "b_ang": 3.845, "c_ang": 3.845, "alpha": 90.0, "beta": 90.0, "gamma": 90.0}, "bulk_modulus_at_fixed_shape_and_sites_GPa": 377, "atoms": [{"element": "Ir", "neighbours_ang": "12 Ir at 2.719", "bader_charge_e": 0.0}]}, "structure_r2SCAN": {"space_group": "P-3m1 (164)", "cell_ang": [[2.719, 0.0, 0.0], [1.359, 2.355, 0.0], [0.0, 0.0, 28.867]], "atoms_ang": ["Ir 0.000 0.000 -0.003", "Ir 2.719 1.570 2.216", "Ir 1.359 0.785 4.437", "Ir 0.000 0.000 6.659", "Ir 2.719 1.570 8.869", "Ir 1.359 0.785 11.102", "Ir 2.719 1.570 13.320", "Ir 0.000 0.000 15.538", "Ir 2.719 1.570 17.772", "Ir 1.359 0.785 19.981", "Ir 0.000 0.000 22.203", "Ir 2.719 1.570 24.424", "Ir 1.359 0.785 26.643"]}, "run_times": ["r²SCAN relaxation of the perfect crystal, in the DFT code (1 atoms): 14 s on 8 vCPUs (AMD EPYC).", "r²SCAN relaxation of a fault, with single points of it and of the perfect crystal, in the DFT code (13 atoms): 395 s on 16 vCPUs (AMD EPYC).", "PBEsol search for the perfect crystal's volume, in the DFT code (1 atoms): 5 s on 8 vCPUs (AMD EPYC).", "PBEsol single points on r²SCAN's structures, in the DFT code (13 atoms): 93 s on 16 vCPUs (AMD EPYC).", "RPBE search for the perfect crystal's volume, in the DFT code (1 atoms): 4 s on 8 vCPUs (AMD EPYC).", "RPBE single points on r²SCAN's structures, in the DFT code (13 atoms): 107 s on 16 vCPUs (AMD EPYC).", "LDA search for the perfect crystal's volume, in the DFT code (1 atoms): 4 s on 8 vCPUs (AMD EPYC).", "LDA single points on r²SCAN's structures, in the DFT code (13 atoms): 83 s on 16 vCPUs (AMD EPYC)."]}